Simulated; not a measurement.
{"material": "Fd-3m TiW(100) [bcc (100)] on Fm-3m Pb(100)", "family": "joints between two conductors", "design": {"substrate": "Pb", "film": "TiW", "fit": 1}, "method": "One abrupt interface between two stoichiometric slabs in vacuum, at 0 K, with the film strained to the substrate. Indices are on the axes of each space group's standard setting. Each crystal was relaxed beforehand in r²SCAN+rVV10 in VASP. The learned potential PET-MAD ranked its faces and endings, and with D3 chose the arrangement, and but for magnetic metals and some other magnets set the film's thinning and inner displacements and each slab's far face, which DFT holds as they are. r²SCAN+rVV10 in our DFT code (PAW, 480 eV, dipole correction) relaxed up to 6 Å on each side of the interface, and the same atoms of each slab alone, for up to three pairs of endings. The values are those of the pair with the highest work of separation less the cost of its two cuts, which is the potential's less what the bare slabs gain in DFT.", "check_against_measurements": {"summary": "The works were compared with published values for 30 pairs. The 6 pairs of solid elements, whose values rest on estimated surface energies, were 0.27 J/m² off (root mean square), but the 24 of a metal on a carbide, nitride or boride, mostly measured as liquid drops and then raised by 28% (the median by which the solid metals' calculated surface energies exceed their liquids' measured surface tensions), were 1.3 J/m² too high on average, and their differences hardly beat predicting none (1.15 against 1.26 J/m²). The work functions of 41 faces, nearly all of elements, were 0.31 eV off, and 0.11 eV too low on average. Works between other compounds, and the distance, are unchecked. About a fifth of the library was added after this comparison: most of its magnets, ordered alloys and semimetals, every crystal of over 24 atoms, and those with Pr, Nd or a noble gas.", "properties": {"work of separation": {"bar": "missed, with an error in a change of 1.18 J/m², against a bar of 0.45 and 1.44 for predicting no change", "least_change_taken_as_resolved": "1.45 J/m²"}, "contact potential": {"bar": "missed, with an error in a change of 0.41 eV, against a bar of 0.30 and 0.82 for predicting no change", "least_change_taken_as_resolved": "0.45 eV"}}}, "warnings": ["TiW is a small ordered cell, which stands for a crystal whose mixed atoms are usually disordered.", "Nothing tests how far the two crystals would react in time, or whether this interface could be grown. Other faces, endings or oxygen contents can give very different values."], "caution": "Some of these results are doubtful; see the notes after them.", "substrate": {"formula": "Pb", "space_group": "Fm-3m", "lattice_lengths_A": [4.963, 4.963, 4.963], "face": "(100)", "cells_in_the_ending": 1, "outer_planes_before_relaxing": "Pb, Pb at 2.5 Å", "bare_work_function_eV": 3.85}, "film": {"formula": "TiW", "space_group": "Fd-3m", "lattice_lengths_A": [6.341, 6.341, 6.341], "face": "(100)", "cells_in_the_ending": 1, "outer_planes_before_relaxing": "TiW, TiW at 1.6 Å", "on_the_relaxed_bare_face": "each element's outermost atom lies at a depth of 0.0 Å for Ti and 0.2 Å for W", "note": "The lattice lengths are the unstrained crystal's, and the bare levels the strained film's.", "bare_work_function_eV": 3.91}, "fit": "5 cells of TiW(100) on 8 of Pb(100), with [031] along [001], in 98.5 Å² and 120 atoms; the film is strained by −1.0% and −1.0% in the plane and +1.4% along its normal", "values": {"work_of_separation_J_per_m2": 2.36, "shortest_distance_across_A": 2.87, "contact_potential_eV": 0.06}, "standard_errors": {}, "definitions": {"work_of_separation_J_per_m2": "The energy to part the interface into two relaxed slabs, with the film still strained.", "shortest_distance_across_A": "The shortest distance between an atom of the substrate and one of the film.", "contact_potential_eV": "The film's work function less the substrate's, on the bare faces that join."}, "search": ["the learned potential PET-MAD, with D3's dispersion, relaxed 32 placings, and has a work of separation of 2.52 J/m² for this one", "TiW ends, before relaxing and in one cell of its face, in TiW, TiW at 1.6 Å", "TiW's indices are on its ordered cell's axes, and its (100) is the (100) face of its parent bcc"], "other_endings": [], "bonding": "shortest distance across 2.87 Å (Ti–Pb, the film's atom first); contacts within 1.17 times their covalent radii and 0.7 Å of both atoms' shortest: Ti–Pb 19.3 per nm² at 2.87–3.51 Å, W–Pb 18.3 per nm² at 2.89–3.60 Å", "structure": {"cell_A": [[7.018, 7.018, 0.0], [-7.018, 7.018, 0.0], [0.0, 0.0, 38.4]], "symbols": "Pb Pb Pb Pb Pb Pb Pb Pb Pb Pb Pb Pb Pb Pb Pb Pb Pb Pb Pb Pb Pb Pb Pb Pb Pb Pb Pb Pb Pb Pb Pb Pb Pb Pb Pb Pb Pb Pb Pb Pb Ti W Ti W Ti W Ti W Ti W Ti W Ti W Ti W Ti W Ti W Ti W Ti W Ti W Ti W Ti W Ti W Ti W Ti W Ti W Ti W Ti W Ti W Ti W Ti W Ti W Ti W Ti W Ti W Ti W Ti W Ti W Ti W Ti W Ti W Ti W Ti W Ti W Ti W Ti W Ti W", "substrate_atoms": 40, "positions_from_the_learned_potential_A": [[3.51, 10.52, 7.5], [-1.76, 5.26, 9.87], [-3.51, 3.51, 12.44], [-1.76, 5.24, 14.79], [-2.9, 4.54, 17.73], [-3.51, 7.01, 7.5], [-1.76, 8.77, 9.87], [-3.51, 7.02, 12.44], [-1.76, 8.74, 14.86], [-4.01, 7.58, 17.56], [-0.0, 14.03, 7.5], [1.75, 1.75, 9.87], [0.0, 0.0, 12.44], [1.74, 1.78, 14.8], [-0.09, 13.48, 17.58], [-0.0, 3.51, 7.5], [1.75, 5.26, 9.87], [-0.0, 3.51, 12.44], [1.72, 5.26, 14.86], [1.23, 3.3, 17.78], [-0.0, 7.01, 7.5], [1.75, 8.77, 9.87], [-0.0, 7.02, 12.44], [1.76, 8.75, 14.82], [-0.15, 6.33, 17.59], [-0.0, 10.52, 7.5], [1.75, 12.28, 9.87], [0.0, 10.53, 12.44], [1.73, 12.29, 14.85], [1.06, 10.39, 17.6], [-3.51, 10.52, 7.5], [5.26, 5.26, 9.87], [3.51, 3.51, 12.44], [5.25, 5.27, 14.77], [4.2, 4.62, 17.7], [3.51, 7.01, 7.5], [5.26, 8.77, 9.87], [3.51, 7.02, 12.44], [5.24, 8.73, 14.86], [2.83, 7.63, 17.78], [1.32, 10.39, 30.9], [-2.88, 4.77, 30.64], [3.43, 9.68, 29.28], [-4.99, 5.47, 29.27], [-2.88, 4.77, 27.68], [1.33, 10.39, 27.64], [-4.99, 5.48, 26.06], [3.43, 9.69, 26.06], [1.32, 10.39, 24.47], [-2.88, 4.77, 24.47], [3.41, 9.68, 22.84], [-4.99, 5.47, 22.87], [-2.89, 4.77, 21.25], [1.32, 10.39, 21.27], [-5.03, 5.5, 19.63], [3.44, 9.68, 19.85], [-1.49, 1.97, 30.9], [1.33, 3.37, 30.64], [0.62, 1.26, 29.28], [-0.78, 4.07, 29.27], [1.33, 3.37, 27.68], [-1.48, 1.97, 27.64], [-0.78, 4.07, 26.06], [0.63, 1.27, 26.06], [-1.48, 1.97, 24.46], [1.33, 3.38, 24.46], [0.64, 1.28, 22.84], [-0.77, 4.07, 22.86], [1.36, 3.36, 21.21], [-1.48, 1.97, 21.29], [-0.82, 3.98, 19.66], [0.63, 1.25, 19.85], [-0.08, 6.18, 30.9], [2.74, 7.58, 30.64], [2.03, 5.47, 29.28], [0.63, 8.28, 29.27], [2.73, 7.58, 27.68], [-0.08, 6.18, 27.64], [0.62, 8.28, 26.06], [2.03, 5.48, 26.06], [-0.07, 6.17, 24.46], [2.73, 7.58, 24.46], [2.03, 5.48, 22.8], [0.63, 8.28, 22.86], [2.7, 7.58, 21.2], [-0.07, 6.16, 21.24], [0.4, 8.36, 19.64], [2.02, 5.47, 19.8], [4.13, 4.78, 30.9], [-0.07, 13.19, 30.64], [-0.78, 11.09, 29.28], [4.84, 6.88, 29.27], [-0.08, 13.19, 27.68], [4.13, 4.77, 27.64], [4.84, 6.88, 26.06], [-0.78, 11.09, 26.06], [4.13, 4.78, 24.46], [-0.08, 13.2, 24.47], [-0.78, 11.12, 22.85], [4.83, 6.88, 22.86], [-0.07, 13.21, 21.28], [4.13, 4.79, 21.23], [4.92, 6.98, 19.65], [-0.76, 11.11, 19.83], [-4.29, 7.59, 30.9], [-1.47, 8.98, 30.64], [-2.18, 6.88, 29.28], [-3.58, 9.69, 29.27], [-1.48, 8.98, 27.68], [-4.29, 7.58, 27.64], [-3.59, 9.69, 26.06], [-2.18, 6.88, 26.06], [-4.28, 7.58, 24.47], [-1.48, 8.98, 24.47], [-2.18, 6.84, 22.85], [-3.59, 9.69, 22.86], [-1.47, 8.99, 21.35], [-4.28, 7.58, 21.27], [-3.37, 9.58, 19.64], [-2.17, 6.88, 19.84]], "relaxed_positions_A": [[3.51, 10.52, 7.5], [-1.76, 5.26, 9.87], [-3.51, 3.51, 12.44], [-1.73, 5.28, 14.79], [-2.93, 4.52, 17.71], [-3.51, 7.01, 7.5], [-1.76, 8.77, 9.87], [-3.51, 7.02, 12.44], [-1.73, 8.74, 14.91], [-3.95, 7.57, 17.48], [-0.0, 14.03, 7.5], [1.75, 1.75, 9.87], [0.0, 0.0, 12.44], [1.66, 1.82, 14.8], [-0.1, 13.6, 17.41], [-0.0, 3.51, 7.5], [1.75, 5.26, 9.87], [0.0, 3.51, 12.44], [1.74, 5.25, 14.94], [1.27, 3.25, 17.79], [-0.0, 7.01, 7.5], [1.75, 8.77, 9.87], [0.0, 7.02, 12.44], [1.72, 8.74, 14.83], [-0.19, 6.3, 17.61], [-0.0, 10.52, 7.5], [1.75, 12.28, 9.87], [0.0, 10.53, 12.44], [1.75, 12.25, 14.97], [1.01, 10.4, 17.59], [-3.51, 10.52, 7.5], [5.26, 5.26, 9.87], [3.51, 3.51, 12.44], [5.22, 5.26, 14.78], [4.25, 4.66, 17.79], [3.51, 7.01, 7.5], [5.26, 8.77, 9.87], [3.51, 7.02, 12.44], [5.25, 8.75, 14.88], [2.82, 7.67, 17.79], [1.32, 10.39, 30.87], [-2.88, 4.76, 30.62], [3.43, 9.68, 29.26], [-4.99, 5.47, 29.25], [-2.89, 4.77, 27.66], [1.33, 10.38, 27.62], [-4.99, 5.47, 26.03], [3.43, 9.68, 26.03], [1.32, 10.38, 24.45], [-2.88, 4.76, 24.46], [3.4, 9.68, 22.8], [-4.98, 5.47, 22.82], [-2.9, 4.77, 21.21], [1.33, 10.38, 21.25], [-5.08, 5.54, 19.61], [3.47, 9.67, 19.82], [-1.49, 1.97, 30.87], [1.33, 3.36, 30.62], [0.62, 1.25, 29.26], [-0.78, 4.06, 29.25], [1.33, 3.36, 27.66], [-1.48, 1.96, 27.62], [-0.78, 4.07, 26.03], [0.62, 1.26, 26.03], [-1.48, 1.96, 24.45], [1.33, 3.37, 24.45], [0.65, 1.28, 22.82], [-0.77, 4.07, 22.82], [1.37, 3.37, 21.17], [-1.48, 1.96, 21.31], [-0.85, 3.89, 19.62], [0.59, 1.22, 19.79], [-0.08, 6.18, 30.87], [2.74, 7.57, 30.62], [2.03, 5.47, 29.26], [0.63, 8.27, 29.25], [2.73, 7.57, 27.66], [-0.08, 6.17, 27.62], [0.62, 8.28, 26.03], [2.03, 5.47, 26.03], [-0.07, 6.16, 24.44], [2.73, 7.57, 24.44], [2.03, 5.47, 22.76], [0.63, 8.27, 22.82], [2.7, 7.56, 21.16], [-0.07, 6.15, 21.21], [0.36, 8.37, 19.6], [2.01, 5.47, 19.75], [4.13, 4.77, 30.87], [-0.07, 13.18, 30.62], [-0.78, 11.08, 29.26], [4.84, 6.87, 29.25], [-0.08, 13.19, 27.66], [4.13, 4.77, 27.62], [4.83, 6.87, 26.03], [-0.78, 11.08, 26.03], [4.13, 4.77, 24.44], [-0.08, 13.2, 24.46], [-0.79, 11.11, 22.81], [4.83, 6.87, 22.82], [-0.08, 13.2, 21.27], [4.13, 4.79, 21.2], [5.0, 7.04, 19.59], [-0.75, 11.08, 19.81], [-4.29, 7.58, 30.87], [-1.48, 8.97, 30.62], [-2.18, 6.87, 29.26], [-3.59, 9.68, 29.25], [-1.48, 8.98, 27.66], [-4.29, 7.57, 27.62], [-3.59, 9.68, 26.03], [-2.18, 6.87, 26.03], [-4.28, 7.57, 24.45], [-1.48, 8.98, 24.46], [-2.17, 6.84, 22.81], [-3.6, 9.69, 22.82], [-1.48, 8.98, 21.32], [-4.28, 7.57, 21.26], [-3.34, 9.52, 19.61], [-2.18, 6.9, 19.79]], "largest_force_eV_per_A": 0.062}, "notes_on_the_results": {"warnings": ["The joined cell has rearranged, moving an atom of Pb in Pb by 1.4 Å, and another search could end elsewhere."]}, "run_times": ["structure search with the learned potential PET-MAD and D3 (120 atoms): 150 s on 16 vCPUs (Intel Xeon).", "r²SCAN+rVV10 relaxation of a slab in our DFT code, 3 runs (40 to 120 atoms): 48 to 323 s each on 16 vCPUs (AMD EPYC, Intel Xeon).", "r²SCAN+rVV10 single point of a slab in our DFT code (120 atoms): 182 s on 60 vCPUs (AMD EPYC).", "r²SCAN+rVV10 single point of a slab in our DFT code, 2 runs (40 to 80 atoms): 32 to 169 s each on 16 vCPUs (AMD EPYC, Intel Xeon)."]}